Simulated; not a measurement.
{"formula": "BaPtGeO6", "space_group": "P312", "property": "lattice thermal conductivity", "of": {"temperature_K": 300}, "method": {"name": "the phonons' Boltzmann equation with three-phonon, four-phonon and isotope scattering but none by electrons or spins, and wave-like tunnelling between branches, on forces from r²SCAN", "program": "The DFT code, phono3py 4.13 and FourPhonon 1.3, with our own scripts for the force constants", "known_error": "In our test of r²SCAN near 300 K on 44 crystals that are bonded in three dimensions, it lay typically 13% above single crystals' measured values and 50% above polycrystals', and one in ten was off by a factor of 2. None of those was a metal or a magnet, or held hydrogen."}, "notes": ["The crystal is taken as perfectly ordered, and any mixing of its elements on one kind of site, as in a solid solution, would usually lower the conductivity, and greatly if their masses differ widely.", "The conductivity is a mean over directions, for the perfect lattice as it is at 0 K, whether or not that survives to this temperature.", "The force constants were fitted to the forces in 78 randomly displaced supercells, without the long-range forces of Born charges, for which the crystal's gap in r²SCAN is too narrow.", "The forces are those of the antiferromagnetic state that was calculated, at 0 K. Heat that the spins carry is left out, and so is their scattering of phonons. That scattering would lower the lattice's part, above all where the spins are disordered. In our test at 300 K, MnF₂, MnO and MnTe, and NiO and Fe₂O₃ with a U, came out at 0.7 to 1.4 times their measured conductivities, but Cr₂O₃ at 3.4 times.", "The strongest bonds set the cubic forces' share, which says little of a loosely held atom.", "The carriers' medians are weighted by the heat that each mode carries, and that of the free path needn't be the product of the other two. These medians follow whichever modes still carry the heat, so more scattering can raise them.", "Branches are counted from the lowest at each wavevector.", "The phonons' mesh has 1,089 wavevectors, and a listed mode's share of the heat is that of all its equivalent wavevectors together. The modes nearest Γ also stand for the longer waves that the mesh misses, so their shares, and those of the lowest frequencies, depend on the mesh.", "Tunnelling between branches is in the conductivity, and is left out of the shares of the heat and of the medians.", "As calculated, the crystal has no gap, or one of under 0.1 eV. Heat that electrons carry, which is most of a good metal's, is left out, and so is their scattering of phonons.", "The heat capacity and the diffusivity too are the vibrations' alone.", "Wavevectors q are in the reciprocal axes of the conventional cell.", "The values leave out spin–orbit coupling.", "The remaining notes are on the crystal's structure and ground state.", "The magnetic orders were compared without spin–orbit coupling, which is strong on Pt, and can change which is lowest.", "r²SCAN can choose the wrong magnetic order, or give one to a crystal that really has none."], "caution": "The crystal's structure or ground state is in some doubt; see the notes after the results.", "values": {"conductivity_W_per_m_K": 4.7, "conductivity_by_axis_W_per_m_K": {"a": 5.6, "b": 5.6, "c": 2.9}, "isotopically_pure_conductivity_W_per_m_K": 4.7, "conductivity_in_100_nm_grains_W_per_m_K": 3.5, "conductivity_by_axis_within_one_100_nm_grain_W_per_m_K": {"a": 4.3, "b": 4.3, "c": 2.0}, "frequency_below_which_heat_is_carried_in_100_nm_grains_cm-1": {"50%": 62, "90%": 162}, "percent_of_heat_by_the_lowest_three_branches_in_100_nm_grains": 67, "lattice_thermal_diffusivity_mm2_per_s": 2.2, "isochoric_heat_capacity_MJ_per_m3_K": 2.16, "heat_carriers": {"median_free_path_nm": 22, "median_speed_km_per_s": 2.3, "median_lifetime_ps": 10, "percent_of_heat_capacity_that_carries_half_the_heat": 2.5}, "frequency_below_which_heat_is_carried_cm-1": {"50%": 56, "90%": 151}, "percent_of_heat_by_frequency_cm-1": {"0 to 50": 39, "50 to 100": 43, "100 to 150": 7, "150 to 200": 4, "200 to 250": 1, "250 to 300": 2, "over 300": 3}, "percent_of_heat_by_branch": {"1": 25, "2": 24, "3": 25, "4": 7, "5": 3, "6": 6, "7 to 27": 11}, "modes_that_carry_the_most_heat": [{"branch": 3, "at": "q = (1/11, 0, 0)", "equivalent_wavevectors": 6, "frequency_cm-1": 38, "speed_km_per_s": 5.3, "lifetime_ps": 37, "percent_of_heat": 7.0}, {"branch": 3, "at": "q = (1/11, 0, 1/9)", "equivalent_wavevectors": 12, "frequency_cm-1": 45, "speed_km_per_s": 4.9, "lifetime_ps": 14, "percent_of_heat": 3.8}, {"branch": 2, "at": "q = (1/11, 0, 1/9)", "equivalent_wavevectors": 12, "frequency_cm-1": 26, "speed_km_per_s": 2.7, "lifetime_ps": 35, "percent_of_heat": 2.9}, {"branch": 1, "at": "q = (1/11, 0, 1/9)", "equivalent_wavevectors": 12, "frequency_cm-1": 22, "speed_km_per_s": 3.1, "lifetime_ps": 23, "percent_of_heat": 2.6}, {"branch": 3, "at": "q = (0, 0, 1/9)", "equivalent_wavevectors": 2, "frequency_cm-1": 28, "speed_km_per_s": 4.2, "lifetime_ps": 62, "percent_of_heat": 2.6}, {"branch": 2, "at": "q = (1/11, 0, 0)", "equivalent_wavevectors": 6, "frequency_cm-1": 21, "speed_km_per_s": 3.0, "lifetime_ps": 26, "percent_of_heat": 1.6}, {"branch": 3, "at": "q = (1/11, 0, 2/9)", "equivalent_wavevectors": 12, "frequency_cm-1": 59, "speed_km_per_s": 3.5, "lifetime_ps": 10, "percent_of_heat": 1.1}, {"branch": 3, "at": "q = (1/11, 1/11, 0)", "equivalent_wavevectors": 6, "frequency_cm-1": 62, "speed_km_per_s": 3.9, "lifetime_ps": 14, "percent_of_heat": 1.1}], "heat_capacity_weighted_anharmonic_linewidth_percent_of_frequency": 1.7, "cubic_forces_at_classical_thermal_displacements_percent_of_harmonic": 15, "four_phonon_percent_of_heat_carrying_phonons_scattering": 7, "tunnelling_percent_of_conductivity": 3}, "structure": {"cell": {"a": 5.116, "c": 5.823}, "sites": [["Ba", "1a", 0, 0, 0], ["Pt", "1d", "1/3", "2/3", 0.5], ["Ge", "1f", "2/3", "1/3", 0.5], ["O", "6l", 0.3864, 0.0074, 0.6849]], "relaxed_in": "r²SCAN", "starting_structure": "a calculated one from the Alexandria database"}, "ground_state": {"method": "r²SCAN", "program": "dft", "energy_above_hull_meV_per_atom": 101, "magnetic_order": "antiferromagnetic"}, "notes_on_the_results": {"notes": ["The conductivity would be 8% higher without four-phonon scattering, and 2% lower in the relaxation-time approximation.", "Our own correction for the longest sound waves, which phono3py's mesh samples poorly, gives 9% of the conductivity.", "The grains' walls are taken to scatter every phonon. The conductivity in grains includes 0.15 W/(m K) of tunnelling, which was calculated again with the walls' scattering added to the modes' widths. The values by axis within one grain include tunnelling.", "Tunnelling isn't calculated again for the mean values without four-phonon scattering and with one isotope of each element, but is held at 0.15 W/(m K).", "By the fitted force constants, the lowest optical mode at Γ is 86 cm⁻¹, moving the atoms mostly perpendicular to c, with 72% of its kinetic energy on Ba and 15% on Pt; and the lowest mode of the waves that double the cell, at L, is 40 cm⁻¹, moving the atoms mostly perpendicular to c, with 36% of its kinetic energy on Ba, 30% on Pt, 22% on O and 11% on Ge. A mode can be low because its atoms are heavy, so these shares needn't show which atom is held most loosely.", "A separate calculation of its harmonic spectrum, by frozen waves, found no imaginary mode at its own wavevectors.", "The remaining notes are on the crystal's structure and ground state.", "Without a U, the gap in r²SCAN of a compound with moments on an open d shell can be several times too narrow.", "By the formula's charges, its Pt has four 5d electrons, and in an octahedron spin–orbit coupling usually leaves such an ion with no moment (J = 0). So the real crystal may well have no moments on Pt, and no order of them. In our tests K₂OsBr₆ and Ba₂YIrO₆ kept their moments even with the coupling, though both are really non-magnetic (Warzanowski et al., doi:10.1103/PhysRevB.108.125120, 2023; and Hammerath et al., arXiv:1707.06027, 2017)."]}, "run_times": {"this_property": ["Drawing of randomly displaced supercells: 2 s on 4 vCPUs (AMD EPYC).", "r²SCAN single point, 82 runs (spin-polarised): from 17 s (54 atoms, 18 k-points) to 7.7 min (90 atoms, 36 k-points) on 16 vCPUs, summing to 2.1 h.", "phono3py and FourPhonon, phonon Boltzmann transport with three-phonon scattering and randomly sampled four-phonon processes, after a fit of force constants to given forces (9 atoms, 1,089 three-phonon q-points): 3.8 min on 16 vCPUs (AMD EPYC).", "Together these used 35 vCPU-hours."]}}